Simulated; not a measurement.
{"formula": "Cu3NbS4", "space_group": "P-43m", "property": "surface energy and band edges", "of": {"face": "(2 1 1)", "terminations": ["CuNbS2, with Cu2S2 at 1.09 Å beneath it as cut", "Cu2S2, with CuNbS2 at 1.09 Å beneath it as cut"]}, "method": {"name": "r²SCAN on a slab", "program": "dft"}, "notes": ["The cut breaks 6.8 Cu–S (2.35 Å), 5.4 Cu–Nb (2.74 Å) and 1.4 Nb–S (2.31 Å) bonds per nm², for the two new faces together.", "The Cu–Nb pairs were taken for bonds by their distances alone. Here those atoms are at most weakly bonded to each other, so those pairs are better read as contacts.", "The slab's two sides differ, so its energy and stress are their means, and any pair of numbers is in the order of the terminations.", "The slab is bare and stoichiometric. A learned potential (PET-OMat) chose its cut.", "The remaining notes are on the crystal's structure and ground state.", "r²SCAN puts Cu's and Ag's filled d levels too high, so such a compound's gap is typically 0.6 to 1.1 eV too narrow, and can close."], "caution": "Some of these results are doubtful; see the notes after them.", "values": {"mean_surface_energy_J_per_m2": null, "ionisation_energy_eV": null, "electron_affinity_eV": null}, "structure": {"cell": {"a": 5.485}, "sites": [["Cu", "3c", 0, 0.5, 0.5], ["Nb", "1b", 0.5, 0.5, 0.5], ["S", "4e", 0.2568, 0.2568, 0.2568]], "relaxed_in": "r²SCAN", "starting_structure": "a measured one from the Crystallography Open Database", "slab": {"atoms": 64, "thickness_A": 17.9, "surface_cell": {"a": 7.76, "b": 9.5, "gamma": 90.0}}}, "ground_state": {"method": "r²SCAN", "program": "dft", "energy_above_hull_meV_per_atom": 0, "magnetic_order": "none"}, "notes_on_the_results": {"notes": ["As cut, the slab has an electric field inside, from a polar cut or from charge that passes between its sides, and it wasn't relaxed. Another termination of this face needn't have one. Such a field tilts a slab's levels, and makes its energy depend on its thickness. So its figures are unreliable, and none is given as a value."], "on_the_method": {"known_error": "None applies, since it gives no value."}}, "run_times": {"this_property": ["The learned potential PET-OMat, first guess at the structure, which DFT may not use (8 atoms): 7 s on 4 vCPUs (AMD EPYC).", "The learned potential PET-OMat, screening and relaxations of candidate slabs, 4 runs (at most 128 atoms): from 42 s (1 face) to 3.9 min (8 faces) on 16 vCPUs (AMD EPYC), summing to 6.7 min.", "r²SCAN relaxation in a fixed cell, 4 runs (9 k-points, cell with vacuum): from 21 s (24 atoms, 4 steps) to 33 s (48 atoms, 5 steps) on 16 vCPUs (AMD EPYC), summing to 1.9 min.", "r²SCAN single point, 11 runs: from 8 s (8 atoms, 72 k-points) to 2.5 min (8 atoms, 1,218 k-points) on 4 vCPUs (AMD EPYC), summing to 7.5 min.", "r²SCAN single point, 6 runs (cell with vacuum): from 22 s (64 atoms, 9 k-points) to 2.8 min (64 atoms, 42 k-points) on 16 vCPUs (AMD EPYC), summing to 5.8 min.", "r²SCAN single point with band energies, 2 runs (cell with vacuum): 55 s (64 atoms, 9 k-points, bands at 10 k-points) and 68 s (40 atoms, 12 k-points, bands at 29 k-points) on 16 vCPUs (AMD EPYC).", "r²SCAN single point with band energies (8 atoms, 54 k-points, bands at 1 k-point): 7 s on 4 vCPUs (AMD EPYC).", "HSE06 single point with band energies (8 atoms, 54 k-points, bands at 5 k-points): 16 s on 16 vCPUs (AMD EPYC).", "HSE06 single point, 2 runs (cell with vacuum): 5.4 min (24 atoms, 6 k-points) and 22 min (48 atoms, 4 k-points) on 16 vCPUs (AMD EPYC).", "Together these used 12 vCPU-hours.", "These runs were for 5 cuts of its faces together."]}}